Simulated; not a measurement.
{"series": "Wet etching of Ge(OH)F₂–SiH₃, with 3 further water molecules", "what_changes": "the etchant", "about": "These values are gathered from the members' own records, and the series may have further members that aren't given here. A pair of members is compared in the methods that have both. The methods disagree on it if two put it in opposite orders, each by more than any stated margin, and it's otherwise too close to tell if one is within that margin. Signs are counted likewise. A percentage is null where the mean size is within the margin. Agreement between methods doesn't show that they're right.", "quantities": [{"quantity": "the free-energy barrier at 25 °C, in kJ/mol, as the largest rise from the separate reactants, their complex or an intermediate", "methods_and_checks": ["Each cluster is a free molecule, whose name gives the bond that breaks after a dash, or as atoms 1 and 2 of its SMILES, and one step's rate isn't a film's etch rate. The functionals' values are def2-TZVPD single points by PySCF 2.15.1, in SMD water unless another continuum is named, on B3LYP-D4's structures, which a learned potential proposed, and with B3LYP-D4's vibrations. Any CCSD(T) is Psi4 1.11's DLPNO, with MP2's correction to the basis limit and ωB97M-V's solvation. The separate reactants are the cluster alone, and the etchant with its waters, each at 1 mol/L but for water, which is pure. Every method's barrier is along the path whose top is the lowest found by ωB97M-V, though it may start from a minimum beside that path, and every method's highest free energy is on that same path, which needn't be the lowest by the other methods. These calculations missed their check against measurements. ωB97M-V's barriers are 13 kJ/mol (17%) off on average for molecules in water, and order 49 of 53 clearly different pairs rightly, but its differences are about as far off as the measured ones are large. Against films' etch rates it's 27 kJ/mol (30%) off for Si, Ge and their compounds, and 44 (54%) too low for metals' oxides. It orders only 24 of 35 clear pairs of films rightly, and wrongly makes nitride faster than silica in dilute HF, and Ge slower than Si in H₂O₂.", {"for": ["OH⁻"], "about": "Water's own path also runs in such a bath, so a barrier above water's doesn't mean that this etchant slows the step."}, {"for": ["H₂O₂, as an oxidant", "HO₂⁻, as an oxidant", "peracetic acid, as an oxidant"], "about": "In our oxidations by peroxides, ωB97M-V is on average 14 kJ/mol (about 12% of the barrier) above CCSD(T) at 100 highest saddles whose O–O is over 1.7 Å, by up to 49, but on average level with it at 292 shorter ones. So a barrier with a long O–O is probably too high, and its choice between two mechanisms with unlike O–O lengths is unreliable."}, {"for": ["H₂O₂, as an oxidant", "HO₂⁻, as an oxidant", "peracetic acid, as an oxidant"], "about": "The products' complex is the lowest oxidised form that was found, which may lie further steps beyond the last saddle."}], "members": [{"member": "water", "note": "Associative.", "ωB97M-V": 194.6, "PBE0-D3(BJ)": 185.8, "r²SCAN-D4": 162.3, "LC-ωPBE-D3(BJ)": 194.2, "ωB97M-V in C-PCM": 198.0}, {"member": "OH⁻", "note": "Associative.", "ωB97M-V": 151.4, "PBE0-D3(BJ)": 140.3, "r²SCAN-D4": 145.9, "LC-ωPBE-D3(BJ)": 159.0, "ωB97M-V in C-PCM": 145.5}, {"member": "HF", "note": "Associative.", "ωB97M-V": 193.7, "PBE0-D3(BJ)": 188.4, "r²SCAN-D4": 165.4, "LC-ωPBE-D3(BJ)": 194.6, "ωB97M-V in C-PCM": 194.5}, {"member": "F⁻", "note": "Associative.", "ωB97M-V": 154.7, "PBE0-D3(BJ)": 150.1, "r²SCAN-D4": 141.2, "LC-ωPBE-D3(BJ)": 166.3, "CCSD(T)": 176.5, "ωB97M-V in C-PCM": 150.0}, {"member": "HF₂⁻", "note": "Associative.", "ωB97M-V": 156.9, "PBE0-D3(BJ)": 153.2, "r²SCAN-D4": 129.8, "LC-ωPBE-D3(BJ)": 170.7, "ωB97M-V in C-PCM": 150.1}, {"member": "H₂O₂, as an oxidant", "note": "Oxidation in several steps.", "ωB97M-V": 96.6, "PBE0-D3(BJ)": 67.5, "r²SCAN-D4": 50.5, "LC-ωPBE-D3(BJ)": 107.5, "ωB97M-V in C-PCM": 89.5}, {"member": "HO₂⁻, as an oxidant", "note": "Oxidation in several steps.", "ωB97M-V": 84.5, "PBE0-D3(BJ)": 68.7, "r²SCAN-D4": 38.4, "LC-ωPBE-D3(BJ)": 98.3, "ωB97M-V in C-PCM": 84.6}, {"member": "peracetic acid, as an oxidant", "note": "Oxidation in several steps. Its record lists a doubt.", "ωB97M-V": 68.0, "PBE0-D3(BJ)": 38.4, "r²SCAN-D4": 32.5, "LC-ωPBE-D3(BJ)": 74.1, "ωB97M-V in C-PCM": 64.2}], "agreement": {"margin": 4.0, "all methods": {"on_each_member's_sign": {"agree": 8, "disagree": 0}, "on_each_pair's_order": {"agree": 23, "disagree": 3, "too_close_to_tell": 2}}, "PBE0-D3(BJ) against ωB97M-V": {"on_each_member's_sign": {"agree": 8, "disagree": 0}, "on_each_pair's_order": {"agree": 24, "disagree": 0, "too_close_to_tell": 4}, "mean_difference": -13.5, "mean_absolute_difference_as_percent_of_the_mean_size": 9.8, "mean_absolute_difference_in_changes_between_members_as_percent_of_their_mean_size": 20.9}, "r²SCAN-D4 against ωB97M-V": {"on_each_member's_sign": {"agree": 8, "disagree": 0}, "on_each_pair's_order": {"agree": 24, "disagree": 1, "too_close_to_tell": 3}, "mean_difference": -29.3, "mean_absolute_difference_as_percent_of_the_mean_size": 21.3, "mean_absolute_difference_in_changes_between_members_as_percent_of_their_mean_size": 29.5}, "LC-ωPBE-D3(BJ) against ωB97M-V": {"on_each_member's_sign": {"agree": 8, "disagree": 0}, "on_each_pair's_order": {"agree": 25, "disagree": 0, "too_close_to_tell": 3}, "mean_difference": 8.04, "mean_absolute_difference_as_percent_of_the_mean_size": 5.9, "mean_absolute_difference_in_changes_between_members_as_percent_of_their_mean_size": 11.4}, "ωB97M-V in C-PCM against ωB97M-V": {"on_each_member's_sign": {"agree": 8, "disagree": 0}, "on_each_pair's_order": {"agree": 25, "disagree": 0, "too_close_to_tell": 3}, "mean_difference": -3.0, "mean_absolute_difference_as_percent_of_the_mean_size": 3.0, "mean_absolute_difference_in_changes_between_members_as_percent_of_their_mean_size": 8.1}}}, {"quantity": "the path's highest free energy above the separate reactants at 25 °C, in kJ/mol", "methods_and_checks": ["Each cluster is a free molecule, whose name gives the bond that breaks after a dash, or as atoms 1 and 2 of its SMILES, and one step's rate isn't a film's etch rate. The functionals' values are def2-TZVPD single points by PySCF 2.15.1, in SMD water unless another continuum is named, on B3LYP-D4's structures, which a learned potential proposed, and with B3LYP-D4's vibrations. Any CCSD(T) is Psi4 1.11's DLPNO, with MP2's correction to the basis limit and ωB97M-V's solvation. The separate reactants are the cluster alone, and the etchant with its waters, each at 1 mol/L but for water, which is pure. Every method's barrier is along the path whose top is the lowest found by ωB97M-V, though it may start from a minimum beside that path, and every method's highest free energy is on that same path, which needn't be the lowest by the other methods. These calculations missed their check against measurements. ωB97M-V's barriers are 13 kJ/mol (17%) off on average for molecules in water, and order 49 of 53 clearly different pairs rightly, but its differences are about as far off as the measured ones are large. Against films' etch rates it's 27 kJ/mol (30%) off for Si, Ge and their compounds, and 44 (54%) too low for metals' oxides. It orders only 24 of 35 clear pairs of films rightly, and wrongly makes nitride faster than silica in dilute HF, and Ge slower than Si in H₂O₂.", {"for": ["OH⁻"], "about": "Water's own path also runs in such a bath, so a barrier above water's doesn't mean that this etchant slows the step."}, {"for": ["H₂O₂, as an oxidant", "HO₂⁻, as an oxidant", "peracetic acid, as an oxidant"], "about": "In our oxidations by peroxides, ωB97M-V is on average 14 kJ/mol (about 12% of the barrier) above CCSD(T) at 100 highest saddles whose O–O is over 1.7 Å, by up to 49, but on average level with it at 292 shorter ones. So a barrier with a long O–O is probably too high, and its choice between two mechanisms with unlike O–O lengths is unreliable."}, {"for": ["H₂O₂, as an oxidant", "HO₂⁻, as an oxidant", "peracetic acid, as an oxidant"], "about": "The products' complex is the lowest oxidised form that was found, which may lie further steps beyond the last saddle."}], "members": [{"member": "water", "ωB97M-V": 194.6, "PBE0-D3(BJ)": 185.8, "r²SCAN-D4": 162.3, "LC-ωPBE-D3(BJ)": 194.2, "ωB97M-V in C-PCM": 198.0}, {"member": "OH⁻", "ωB97M-V": 96.2, "PBE0-D3(BJ)": 92.6, "r²SCAN-D4": 89.9, "LC-ωPBE-D3(BJ)": 110.4, "ωB97M-V in C-PCM": 80.6}, {"member": "HF", "ωB97M-V": 193.7, "PBE0-D3(BJ)": 188.4, "r²SCAN-D4": 165.4, "LC-ωPBE-D3(BJ)": 194.6, "ωB97M-V in C-PCM": 194.5}, {"member": "F⁻", "ωB97M-V": 150.7, "PBE0-D3(BJ)": 150.1, "r²SCAN-D4": 132.0, "LC-ωPBE-D3(BJ)": 166.3, "CCSD(T)": 176.5, "ωB97M-V in C-PCM": 135.8}, {"member": "HF₂⁻", "ωB97M-V": 156.9, "PBE0-D3(BJ)": 153.2, "r²SCAN-D4": 126.0, "LC-ωPBE-D3(BJ)": 170.7, "ωB97M-V in C-PCM": 145.9}, {"member": "H₂O₂, as an oxidant", "ωB97M-V": 43.8, "PBE0-D3(BJ)": 36.7, "r²SCAN-D4": 34.4, "LC-ωPBE-D3(BJ)": 87.0, "ωB97M-V in C-PCM": 38.7}, {"member": "HO₂⁻, as an oxidant", "ωB97M-V": 28.8, "PBE0-D3(BJ)": 25.4, "r²SCAN-D4": 15.8, "LC-ωPBE-D3(BJ)": 31.5, "ωB97M-V in C-PCM": 18.5}, {"member": "peracetic acid, as an oxidant", "ωB97M-V": 32.0, "PBE0-D3(BJ)": 32.0, "r²SCAN-D4": 32.5, "LC-ωPBE-D3(BJ)": 67.8, "ωB97M-V in C-PCM": 35.9}], "agreement": {"margin": 4.0, "all methods": {"on_each_member's_sign": {"agree": 8, "disagree": 0}, "on_each_pair's_order": {"agree": 24, "disagree": 1, "too_close_to_tell": 3}}, "PBE0-D3(BJ) against ωB97M-V": {"on_each_member's_sign": {"agree": 8, "disagree": 0}, "on_each_pair's_order": {"agree": 25, "disagree": 0, "too_close_to_tell": 3}, "mean_difference": -4.06, "mean_absolute_difference_as_percent_of_the_mean_size": 3.6, "mean_absolute_difference_in_changes_between_members_as_percent_of_their_mean_size": 4.2}, "r²SCAN-D4 against ωB97M-V": {"on_each_member's_sign": {"agree": 8, "disagree": 0}, "on_each_pair's_order": {"agree": 24, "disagree": 1, "too_close_to_tell": 3}, "mean_difference": -17.3, "mean_absolute_difference_as_percent_of_the_mean_size": 15.5, "mean_absolute_difference_in_changes_between_members_as_percent_of_their_mean_size": 17.6}, "LC-ωPBE-D3(BJ) against ωB97M-V": {"on_each_member's_sign": {"agree": 8, "disagree": 0}, "on_each_pair's_order": {"agree": 26, "disagree": 0, "too_close_to_tell": 2}, "mean_difference": 15.7, "mean_absolute_difference_as_percent_of_the_mean_size": 14.1, "mean_absolute_difference_in_changes_between_members_as_percent_of_their_mean_size": 22.0}, "ωB97M-V in C-PCM against ωB97M-V": {"on_each_member's_sign": {"agree": 8, "disagree": 0}, "on_each_pair's_order": {"agree": 25, "disagree": 0, "too_close_to_tell": 3}, "mean_difference": -6.1, "mean_absolute_difference_as_percent_of_the_mean_size": 7.2, "mean_absolute_difference_in_changes_between_members_as_percent_of_their_mean_size": 11.4}}}, {"quantity": "the free energy of the whole reaction with the neutral reagent, between separate molecules with no explicit water at 25 °C, in kJ/mol", "methods_and_checks": ["Each cluster is a free molecule, whose name gives the bond that breaks after a dash, or as atoms 1 and 2 of its SMILES, and one step's rate isn't a film's etch rate. The functionals' values are def2-TZVPD single points by PySCF 2.15.1, in SMD water unless another continuum is named, on B3LYP-D4's structures, which a learned potential proposed, and with B3LYP-D4's vibrations. Any CCSD(T) is Psi4 1.11's DLPNO, with MP2's correction to the basis limit and ωB97M-V's solvation. The separate reactants are the cluster alone, and the etchant with its waters, each at 1 mol/L but for water, which is pure.", "Against eight measured equilibria, ωB97M-V's net reactions are 28 kJ/mol (109%) too favourable for the four in which HF replaces a borate's OH, and 6 (47%) off on average for the rest.", {"for": ["HF"], "about": "Against the NBS tables (Wagman et al., J. Phys. Chem. Ref. Data 11, Suppl. 2, 1982), ωB97M-V in SMD hydrates a lone HF 14 kJ/mol (43%) too weakly, and a water 4 kJ/mol (16%) too strongly, which by itself makes the side with HF too high."}], "members": [{"member": "water", "ωB97M-V": -9.3, "PBE0-D3(BJ)": 1.4, "r²SCAN-D4": -9.9, "LC-ωPBE-D3(BJ)": -5.5, "CCSD(T)": -7.0, "ωB97M-V in C-PCM": -11.2}, {"member": "HF", "ωB97M-V": -13.9, "PBE0-D3(BJ)": -1.9, "r²SCAN-D4": -16.9, "LC-ωPBE-D3(BJ)": -9.3, "CCSD(T)": -9.1, "ωB97M-V in C-PCM": -11.9}, {"member": "H₂O₂, as an oxidant", "ωB97M-V": -415.4, "PBE0-D3(BJ)": -397.9, "r²SCAN-D4": -409.7, "LC-ωPBE-D3(BJ)": -413.6, "CCSD(T)": -427.2, "ωB97M-V in C-PCM": -417.1}, {"member": "peracetic acid, as an oxidant", "ωB97M-V": -418.8, "PBE0-D3(BJ)": -398.9, "r²SCAN-D4": -403.6, "LC-ωPBE-D3(BJ)": -418.0, "CCSD(T)": -427.8, "ωB97M-V in C-PCM": -418.5}], "agreement": {"margin": 4.0, "all methods": {"on_each_member's_sign": {"agree": 2, "disagree": 0, "too_close_to_tell": 2}, "on_each_pair's_order": {"agree": 4, "disagree": 1, "too_close_to_tell": 1}}, "PBE0-D3(BJ) against ωB97M-V": {"on_each_member's_sign": {"agree": 2, "disagree": 0, "too_close_to_tell": 2}, "on_each_pair's_order": {"agree": 4, "disagree": 0, "too_close_to_tell": 2}, "mean_difference": 15.0, "mean_absolute_difference_as_percent_of_the_mean_size": 7.0, "mean_absolute_difference_in_changes_between_members_as_percent_of_their_mean_size": 2.0}, "r²SCAN-D4 against ωB97M-V": {"on_each_member's_sign": {"agree": 4, "disagree": 0}, "on_each_pair's_order": {"agree": 5, "disagree": 0, "too_close_to_tell": 1}, "mean_difference": 4.32, "mean_absolute_difference_as_percent_of_the_mean_size": 2.9, "mean_absolute_difference_in_changes_between_members_as_percent_of_their_mean_size": 3.7}, "LC-ωPBE-D3(BJ) against ωB97M-V": {"on_each_member's_sign": {"agree": 4, "disagree": 0}, "on_each_pair's_order": {"agree": 4, "disagree": 0, "too_close_to_tell": 2}, "mean_difference": 2.75, "mean_absolute_difference_as_percent_of_the_mean_size": 1.3, "mean_absolute_difference_in_changes_between_members_as_percent_of_their_mean_size": 0.8}, "CCSD(T) against ωB97M-V": {"on_each_member's_sign": {"agree": 4, "disagree": 0}, "on_each_pair's_order": {"agree": 4, "disagree": 0, "too_close_to_tell": 2}, "mean_difference": -3.43, "mean_absolute_difference_as_percent_of_the_mean_size": 3.3, "mean_absolute_difference_in_changes_between_members_as_percent_of_their_mean_size": 3.7}, "ωB97M-V in C-PCM against ωB97M-V": {"on_each_member's_sign": {"agree": 4, "disagree": 0}, "on_each_pair's_order": {"agree": 4, "disagree": 0, "too_close_to_tell": 2}, "mean_difference": -0.325, "mean_absolute_difference_as_percent_of_the_mean_size": 0.7, "mean_absolute_difference_in_changes_between_members_as_percent_of_their_mean_size": 0.8}}}]}